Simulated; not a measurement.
{"formula": "PtPb3Bi", "space_group": "P4_2/mnm", "property": "surface energy and work function", "of": {"face": "(1 0 0)", "termination": "Pb, with Bi at 1.43 Å and Pb at 2.60 Å beneath it as cut"}, "method": {"name": "r²SCAN+rVV10 on a slab", "program": "dft", "known_error": "In our r²SCAN tests, work functions were 0.2 eV too low on average and up to 0.7 (37 faces of 16 crystals), and five elements' mean surface energies within 21% of measurement; compounds' are untested."}, "notes": ["The surface stress is rough: in our test on one face of a metal, it went from 0.8 to 1.9 N/m with the mesh and the thickness.", "The cut isn't flat, but goes round some atoms.", "The slab is bare and stoichiometric. A learned potential (PET-OMat) chose its cut and starting positions, from which r²SCAN+rVV10 relaxed it. A reconstruction may have been missed, and no other thickness was tried.", "The values leave out spin–orbit coupling."], "values": {"surface_energy_J_per_m2": 0.57, "work_function_eV": 3.93, "tensile_surface_stress_averaged_over_directions_N_per_m": 0.8, "outer_atoms_move_out_from_slab_middle_A": {"Pb": -0.21}}, "structure": {"cell": {"a": 11.44, "c": 4.132}, "sites": [["Pt", "4f", 0.0867, 0.0867, 0], ["Pb", "4f", 0.3971, 0.3971, 0], ["Pb", "8i", 0.0034, 0.3302, 0], ["Bi", "4g", 0.2949, 0.7051, 0]], "relaxed_in": "r²SCAN+rVV10", "starting_structure": "a calculated one from the Materials Project", "slab": {"atoms": 20, "thickness_A": 11.4, "surface_cell": {"a": 4.13, "b": 11.44, "gamma": 90.0}}}, "ground_state": {"method": "r²SCAN+rVV10", "program": "dft", "energy_above_hull_meV_per_atom": 4, "magnetic_order": "none"}, "notes_on_the_results": {"notes": ["The cut breaks 16.9 Pb–Pb (3.44 Å) and 8.5 Pb–Bi (3.44 Å) bonds per nm², besides 8.5 Pb–Bi (3.73 Å) contacts, for the two new faces together.", "Another cut of this face gives 0.52 J/m²."]}, "run_times": {"this_property": ["The learned potential PET-OMat, first guess at the structure, which DFT may not use (20 atoms): 10 s on 4 vCPUs (Intel Xeon).", "The learned potential PET-OMat, screening and relaxations of candidate slabs, 3 runs (at most 112 atoms): from 41 s (1 face) to 4.1 min (10 faces) on 16 vCPUs, summing to 6.7 min.", "r²SCAN+rVV10 relaxation in a fixed cell, 6 runs (cell with vacuum): from 40 s (20 atoms, 36 k-points, 5 steps) to 5.0 min (60 atoms, 18 k-points, 6 steps) on 16 vCPUs, summing to 17 min.", "r²SCAN+rVV10 single point, 9 runs: from 30 s (20 atoms, 70 k-points, cell with vacuum) to 5.3 min (60 atoms, 42 k-points, cell with vacuum) on 16 vCPUs, summing to 17 min.", "Together these used 11 vCPU-hours.", "These runs were for 6 cuts of its faces together."]}}